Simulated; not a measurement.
{"formula": "CsKAu2", "space_group": "Amm2", "property": "relaxed structure and formation energy", "method": {"name": "r²SCAN", "program": "our DFT code", "known_error": "On alloys and other crystals with few anions or none in our tests, it missed measured formation enthalpies by 0.05 eV per atom and volumes by 1.5% on average. Its competing phases and elements may have used any of our builds. Put on one zero, their energies agreed within 0.13 meV per atom in nine of ten, but about one magnetic run in fifty ended in another state."}, "notes": ["A learned potential took the relaxation's first steps, and DFT finished it. No distortion of lower symmetry was looked for, except any that an order of spins or orbitals brings, so the crystal may be unstable against one.", "The values with spin–orbit coupling rest on a further run, with no atom moved. All the others leave it out. In our tests on six compounds, our DFT code and VASP differed by 0.01 eV per atom on average in the coupling's effect on the formation energy.", "The hull is built from a list of measured and predicted phases of these elements, in the same method. Most of those were relaxed by a learned potential and then loosely by DFT, which in a few left the potential's cell as it was.", "In our tests the cohesive energies of 22 transition metals missed by 0.4 eV per atom on average, and a compound carries its elements' errors in proportion.", "A label such as Au1 counts that element's sites, in the structure's order.", "The formation energy is relative to bcc Cs, bcc K and fcc Au.", "Our list of phases has no other structure of this formula, so none was compared.", "Its two gaps alone don't show whether spin–orbit coupling has inverted the bands.", "In an intermetallic compound, boride, carbide or silicide of a transition metal, the gap in r²SCAN can be too wide as well as too narrow.", "With spin–orbit coupling a gap in r²SCAN is usually too narrow, unless the bands are inverted, so it needn't be nearer the real one than the gap without."], "caution": "Some of these results are doubtful; see the notes after them.", "structure": {"cell": {"a": 4.891, "b": 4.787, "c": 12.53}, "sites": [["Cs", "2a", 0, 0, 0], ["K", "2b", 0.5, 0, 0.2788], ["Au", "2a", 0, 0, 0.7127], ["Au", "2b", 0.5, 0, 0.5876]], "relaxed_in": "r²SCAN", "before_relaxation": {"source": "a calculated one from the Alexandria database", "space_group": "Amm2", "cell": {"a": 4.97, "b": 4.839, "c": 12.607}, "sites": [["Cs", "2a", 0, 0, 0], ["K", "2b", 0.5, 0, 0.2784], ["Au", "2a", 0, 0, 0.7139], ["Au", "2b", 0.5, 0, 0.5844]]}}, "values": {"formation_energy_eV_per_atom": -0.329, "energy_above_hull_meV_per_atom": 24, "cohesive_energy_eV_per_atom": 2.42, "band_gap_eV": 0.32, "gap_is_direct": true, "least_direct_gap_eV": 0.32, "density_g_per_cm3": 6.41, "volume_Å3_per_atom": 36.67, "magnetic_order": "none", "formation_energy_with_spin_orbit_eV_per_atom": -0.29, "band_gap_with_spin_orbit_eV": 0.22, "least_direct_gap_with_spin_orbit_eV": 0.25, "dimensions_of_bonding": 3, "is_polar": true, "nearest_neighbours_Å": {"Au–Au": 2.9, "K–Au": 3.39, "Cs–Au": 3.58}, "neighbours": {"Cs": "7 Au (2 at 3.58, 4 at 3.59 and 1 at 3.60 Å) and 6 K (2 at 4.26 and 4 at 4.40 Å)", "K": "7 Au (2 at 3.39, 4 at 3.52 and 1 at 3.87 Å) and 6 Cs (2 at 4.26 and 4 at 4.40 Å)", "Au1": "2 Au at 2.90 Å (115° apart), 4 K at 3.52 Å and 3 Cs (2 at 3.58 and 1 at 3.60 Å)", "Au2": "2 Au at 2.90 Å (115° apart), 3 K (2 at 3.39 and 1 at 3.87 Å) and 4 Cs at 3.59 Å"}, "lowest_mixture_of_other_formulas": [{"formula": "Cs2K3Au4", "space_group": "P2_1/c", "share_of_atoms": 0.45, "formation_energy_eV_per_atom": -0.335, "structure_is_from": "Alexandria"}, {"formula": "CsAu", "space_group": "Cmcm", "share_of_atoms": 0.3, "formation_energy_eV_per_atom": -0.366, "structure_is_from": "Alexandria"}, {"formula": "K2Au3", "space_group": "Immm", "share_of_atoms": 0.25, "formation_energy_eV_per_atom": -0.369, "structure_is_from": "the Materials Project"}], "energy_above_that_mixture_meV_per_atom": 24}, "notes_on_the_results": {"notes": ["With a gap as narrow as this crystal's, r²SCAN can put the wrong valley lowest, as it does in Ge.", "The CsAu in the mixture lies 6 meV per atom below a measured form, which is in space group Pm-3m (COD 1517937).", "The relaxed crystal is itself among the listed phases, one from Alexandria.", "No moments survive from a start with parallel spins.", "The band gap is direct, at a point near k = (0, 0.46, 0). Here k is in the reciprocal axes of the conventional cell."]}, "run_times": {"relaxation_and_ground_state": ["The learned potential PET-MAD, first guess at the structure, which DFT may not use (4 atoms): 12 s on 4 vCPUs (AMD EPYC).", "Our DFT code, r²SCAN single point, 3 runs (4 atoms): from 6 s (72 k-points) to 14 s (288 k-points) on 4 vCPUs (Intel Xeon), summing to 34 s.", "Our DFT code, r²SCAN relaxation, 2 runs (4 atoms): 9 s (120 k-points, 5 steps) and 25 s (270 k-points, 4 steps) on 4 vCPUs (Intel Xeon).", "Our DFT code, r²SCAN single point with band energies, 2 runs (4 atoms, 160 k-points): 12 s (bands at 21 k-points) and 26 s (bands at 167 k-points) on 4 vCPUs (Intel Xeon).", "Our DFT code, r²SCAN+SOC single point with band energies (4 atoms, 72 k-points, bands at 13 k-points): 14 s on 4 vCPUs (Intel Xeon).", "Our DFT code, r²SCAN+SOC single point with band energies (4 atoms, 72 k-points, with a search for the band edges over many further k-points): 13 s on 16 vCPUs (Intel Xeon).", "Together these used 12 vCPU-minutes."]}}